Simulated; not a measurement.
{"material": "amorphous Ta₆₇Ge₂₄Ba₉ oxide", "nominal_atomic_percent": {"Ba": 2.77, "Ge": 7.4, "O": 69.18, "Ta": 20.65}, "how_its_cells_were_made": "The learned potential PET-MAD-S 1.6 cooled 6 melts of about 97 atoms (starting temperature 4200 to 4500 K) at 92 to 98 K/ps, with its pressure corrected to DFT's, to 45% of their starting temperature, and then to 300 K in a few ps. VASP, in r²SCAN+rVV10 without spin, then relaxed each glass's atoms and volume at 0 K. Springs kept the hot anions from pairing. So fast a quench leaves more disorder than a real glass has, and the composition may really crystallise or unmix.", "cell": "Number 1 of 6. One cell's values scatter about the glass's.", "atoms_in_the_cell": {"Ba": 3, "Ge": 7, "O": 67, "Ta": 20}, "structure": {"method": "A learned potential's quench, last relaxed in r²SCAN+rVV10 by our DFT code.", "cubic_cell_side_angstrom": 11.224, "positions_angstrom": {"Ba": [[5.89, 2.71, 2.83], [2.97, 8.58, 9.9], [7.1, 6.54, 8.92]], "Ge": [[5.03, 0.61, 0.16], [8.84, 8.4, 0.4], [1.94, 4.48, 4.23], [4.79, 5.03, 5.07], [10.0, 2.01, 10.62], [8.84, 2.4, 5.44], [4.5, 6.35, 0.99]], "O": [[0.57, 6.89, 10.75], [1.06, 0.9, 2.24], [1.29, 7.21, 8.13], [4.67, 4.58, 1.22], [1.86, 4.47, 0.49], [11.19, 10.53, 3.97], [0.75, 0.34, 9.07], [5.72, 2.3, 11.17], [4.01, 6.52, 5.5], [9.56, 0.34, 10.48], [5.53, 9.75, 7.48], [3.66, 0.85, 2.96], [1.65, 7.84, 5.34], [10.99, 5.34, 8.13], [2.92, 7.07, 0.98], [9.8, 2.72, 9.03], [5.57, 10.35, 3.64], [10.24, 8.49, 4.87], [3.09, 4.86, 7.5], [11.12, 10.77, 6.53], [3.95, 9.12, 5.21], [9.63, 3.59, 6.43], [8.97, 7.99, 9.93], [1.88, 5.6, 2.95], [8.51, 6.32, 4.49], [9.39, 7.22, 7.42], [5.73, 7.12, 1.92], [1.3, 5.2, 5.69], [5.7, 4.4, 8.79], [1.48, 10.27, 0.21], [2.11, 0.46, 5.2], [10.17, 1.49, 4.49], [0.5, 7.72, 2.44], [0.73, 2.2, 6.75], [5.63, 1.88, 7.98], [11.16, 8.99, 9.26], [3.19, 1.41, 0.37], [0.43, 1.95, 11.21], [3.73, 3.4, 9.83], [6.01, 5.42, 3.94], [8.58, 6.9, 1.31], [3.17, 1.74, 7.72], [4.78, 0.56, 5.82], [8.25, 9.55, 6.0], [4.91, 6.23, 10.5], [4.89, 11.2, 9.73], [2.34, 9.79, 3.14], [8.49, 10.88, 3.53], [6.29, 0.36, 1.43], [6.71, 7.39, 6.31], [4.13, 10.3, 0.8], [7.47, 9.37, 0.81], [1.07, 3.05, 3.9], [10.71, 5.22, 1.44], [7.45, 8.39, 3.38], [1.21, 3.31, 9.14], [7.22, 4.75, 10.9], [3.62, 3.97, 4.28], [9.14, 2.98, 0.53], [8.64, 0.84, 6.27], [9.59, 5.62, 10.18], [7.59, 2.87, 4.47], [5.32, 3.93, 6.28], [7.85, 4.78, 2.21], [3.89, 7.52, 7.73], [2.89, 10.51, 7.67], [10.27, 9.36, 0.68]], "Ta": [[4.64, 0.3, 7.84], [2.3, 6.47, 6.78], [8.99, 4.89, 0.64], [1.38, 0.46, 7.32], [3.94, 10.9, 4.46], [11.08, 10.37, 10.46], [1.12, 6.18, 1.3], [2.59, 11.03, 1.62], [10.97, 3.51, 7.81], [2.04, 2.92, 10.75], [9.56, 10.72, 5.27], [5.47, 4.11, 10.69], [0.77, 1.21, 4.03], [7.3, 6.46, 2.96], [8.68, 7.7, 5.78], [10.67, 6.97, 9.18], [7.1, 10.13, 2.56], [5.02, 8.27, 6.45], [0.77, 8.72, 3.97], [4.35, 3.39, 7.85]]}}, "density": {"method": "The volume that VASP's r²SCAN+rVV10 gave after the learned potential's quench.", "known_error": "It was 4% from the measured density (root mean square) in 45 oxide glasses and dense films.", "g_per_cm3": 6.59}, "thermal_conductivity": {"method": "Calculated by the harmonic theory of Allen and Feldman, in r²SCAN+rVV10 without spin, by our plane-wave PAW DFT code. That relaxed the cell's atoms again at its volume, to 0.003 eV/Å, and found its force constants by perturbation theory, at 500 eV and Γ. They were interpolated to 4×4×4 wavevectors, with the long-ranged forces of the Born charges. A mode's diffusivity sums its couplings to the others by the heat flux, and we gave that sum's delta function a Gaussian's standard deviation of 1.1 meV, which is four spacings of the lower half of the modes. The modes have Bose–Einstein statistics, and the structure is frozen at every temperature. Anharmonicity, the long free paths of sound waves, any electrons' heat and a film's interfaces are left out.", "known_error": "It usually reads low, and it failed its check on films. For about 55 bulk oxide glasses at room temperature, it gave a median 0.8 of the measured value, and 0.65 to 1.1 for eight in ten. About a quarter of those were measured as diffusivities, which we multiplied by our own heat capacities. For 19 oxide and nitride films the median was 0.8 too, but that range was 0.5 to 1.6, and it predicted the changes between one laboratory's films no better than assuming none. In–Zn and In–Ga–Zn oxides read 0.45 to 0.75, and no oxide of Hf or Zr could be checked. Other temperatures are nearly unchecked, and the cold values can be much lower still, as Si₃N₄'s was at 100 K.", "at_300_k_w_per_m_k": 0.627, "along_x_y_and_z_at_300_k_w_per_m_k": [0.609, 0.601, 0.669], "by_temperature_w_per_m_k": {"100 K": 0.346, "150 K": 0.454, "200 K": 0.529, "250 K": 0.585, "300 K": 0.627, "400 K": 0.682, "500 K": 0.714, "600 K": 0.735}}, "dielectric_response": {"method": "Perturbation theory in r²SCAN+rVV10 by our DFT code, on a shifted 2×2×2 mesh, with the ions' part from the harmonic modes at Γ. One soft mode can dominate that part in a cell.", "known_error": "These weren't themselves checked against measurements. In 356 oxide cells both constants were a median 2% above those of a method in VASP, whose static constant erred by about 25% against measured oxides. That one was 1.6 to 1.8 times too high for five of nine films with much La or Zr, and only 0.4 to 0.6 of the four highest measured constants, those of Nb₂O₅, SrTa₂O₆, LaLuO₃ and a bismuth borate.", "electronic_dielectric_constant": 3.86, "static_dielectric_constant": 16.7, "mean_born_charges_e": {"Ba": 2.86, "Ge": 3.77, "O": -2.35, "Ta": 6.12}}, "run_times": ["r²SCAN+rVV10 relaxation, perturbation theory with a field and Allen–Feldman sums in our DFT code (97 atoms): 687 s on 16 vCPUs (AMD EPYC)."]}